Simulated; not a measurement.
{"formula": "Ba3FeRu2O9", "space_group": "P6_3/mmc", "property": "magnetic moments under pressure", "method": {"name": "r²SCAN+U (U = 2.5 eV on Fe), from cells of slightly less and more volume with the shape and atoms relaxed, at 0 K", "program": "dft", "known_error": "In our tests of r²SCAN on three strongly magnetic metals, the net moment's fall with pressure was within 12% of the measured one in two of them, but three times too small in YFe₂, and in 29 crystals whose d ln m/d ln V was 1 or more, another meta-GGA found no magnetic order in half, and typically differed by a factor of two in the rest."}, "notes": ["The remaining notes are on the crystal's structure and ground state.", "r²SCAN+U can choose the wrong magnetic order, or give one to a crystal that really has none."], "caution": "The crystal's structure or ground state is in some doubt; see the notes after the results.", "values": {"log_moment_slope_with_log_volume": 0.32, "hydrostatic_bulk_modulus_GPa": 131}, "structure": {"cell": {"a": 5.74, "c": 14.146}, "sites": [["Ba", "2b", 0, 0, 0.25], ["Ba", "4f", "1/3", "2/3", 0.0897], ["Fe", "2a", 0, 0, 0], ["Ru", "4f", "1/3", "2/3", 0.6557], ["O", "6h", 0.5144, 0.0288, 0.25], ["O", "12k", 0.1689, 0.3378, 0.5813]], "relaxed_in": "r²SCAN+U (U = 2.5 eV on Fe)", "starting_structure": "a calculated one from the Materials Project"}, "ground_state": {"method": "r²SCAN+U", "program": "dft", "energy_above_hull_meV_per_atom": 0, "magnetic_order": "antiferromagnetic"}, "notes_on_the_results": {"notes": ["With 2% less and more volume (steps of 0.02 in ln V), and the shape and atoms relaxed, in the same magnetic order, the pressure changes by +2.73 and −2.52 GPa, which is a bulk modulus of 131 GPa. Each 1% of volume changes a by 0.33% and c by 0.33%.", "The integral of the spin density's size, which is 0.64 μB per atom, changes by −0.74% when squeezed and by +0.53% when stretched, so d ln m/d ln V is 0.32.", "The remaining notes are on the crystal's structure and ground state.", "The Ru ions lie on a symmetry axis and, by a rough count from the net moment, may have their d level partly filled, and no run started from a Jahn–Teller distortion that alternates from ion to ion. So r²SCAN+U could have missed a gap that needs such a distortion, or an order of the orbitals or charges.", "The ground state's Fermi level lies about 0.2 eV above a gap of about 0.6 eV, with 2 electrons between them for every 30 atoms.", "The crystal comes out as a metal with its U, which suits insulators: a U favours moments, and an order of charges or orbitals that would open a gap can be missed.", "The ground state leaves out spin–orbit coupling, which is strong on Ru, and can change or remove the moments, and with them the order and any gap."]}, "run_times": {"this_property": ["r²SCAN+U relaxation in a fixed cell, 5 runs (30 atoms, 324 k-points, spin-polarised): from 77 s (3 steps) to 2.0 min (5 steps) on 16 vCPUs (AMD EPYC), summing to 7.7 min."]}}